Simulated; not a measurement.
{"formula": "LaRhAl3", "space_group": "I4mm", "property": "electric field gradients and quadrupole couplings", "method": {"name": "r²SCAN", "program": "dft", "known_error": "In our tests on 74 crystals, 83 quadrupole couplings of various elements lay typically 10% from the measured ones, and within 25% four times in five, though small ones can be far off."}, "notes": ["The gradients are for atoms at rest. Vzz is the tensor's principal value of largest size. A coupling is the size of eQVzz/h, for the isotope's tabulated quadrupole moment Q (Stone, IAEA, INDC(NDS)-0833, 2021). A site's number counts its element's sites in the structure's order."], "caution": "Some of these results are doubtful; see the notes after them.", "values": {"sites": {"La": {"Vzz_1e21_V_per_m2": 9.04, "asymmetry": 0.0, "isotope": "139La", "quadrupole_coupling_size_MHz": 45.0, "highest_NQR_line_MHz": 9.65}, "Rh": {"Vzz_1e21_V_per_m2": null}, "Al1": {"Vzz_1e21_V_per_m2": -0.73, "asymmetry": 0.0, "Vzz_axis": "along c (towards a neighbouring Rh)", "isotope": "27Al", "quadrupole_coupling_size_MHz": 2.59, "highest_NQR_line_MHz": 0.778}, "Al2": {"Vzz_1e21_V_per_m2": 2.43, "asymmetry": 0.12, "Vzz_axis": "at right angles to c", "isotope": "27Al", "quadrupole_coupling_size_MHz": 8.62, "highest_NQR_line_MHz": 2.58}}}, "structure": {"cell": {"a": 4.319, "c": 10.809}, "sites": [["La", "2a", 0, 0, 0], ["Rh", "2a", 0, 0, 0.364], ["Al", "2a", 0, 0, 0.5918], ["Al", "4b", 0, 0.5, 0.2497]], "relaxed_in": "r²SCAN", "starting_structure": "a calculated one from the Open Quantum Materials Database"}, "ground_state": {"method": "r²SCAN", "program": "dft", "energy_above_hull_meV_per_atom": 73, "magnetic_order": "none"}, "notes_on_the_results": {"notes": ["In 10²¹ V/m², Vzz comes out as −0.28 (asymmetry 0.00) at Rh. That isn't given as a value, since it changes much with the k-points.", "By Löwdin's projections, Al1's p orbital along the axis of Vzz holds 0.75 electrons, and the two across it 0.75 each on average; Al2's p orbital along the axis of Vzz holds 0.62 electrons, and the two across it 0.75 each on average. These counts move charge from anions to cations, so they compare only between sites with like neighbours, and to about 0.03 electron. In our tests an imbalance of under 0.2 electron followed the gradient poorly.", "At La, a coarser mesh of k-points may change the gradient by up to a quarter, or by 0.04 × 10²¹ V/m² where it is small."]}, "run_times": {"this_property": ["r²SCAN single point with electric field gradients, 2 runs (5 atoms): 15 s (1,944 k-points) and 32 s (4,000 k-points) on 4 vCPUs (AMD EPYC).", "r²SCAN single point (5 atoms, 864 k-points): 13 s on 4 vCPUs (AMD EPYC).", "Together these used 4.0 vCPU-minutes."]}}